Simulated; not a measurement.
{"formula": "Ta4Nb5Au", "space_group": "P4/mmm", "property": "electric field gradients and quadrupole couplings", "method": {"name": "r²SCAN", "program": "dft", "known_error": "These runs use's own PAW data, which differ from the ground state's."}, "notes": ["The gradients are for atoms at rest. Vzz is the tensor's principal value of largest size. A coupling is the size of eQVzz/h, for the isotope's tabulated quadrupole moment Q (Stone, IAEA, INDC(NDS)-0833, 2021). A site's number counts its element's sites in the structure's order.", "Spin–orbit coupling is left out, which can move the gradients at and beside Ta and Au. In our tests it moved some heavy elements' by next to nothing, and Bi's in Bi₂Se₃ by over half."], "structure": {"cell": {"a": 3.327, "c": 16.235}, "sites": [["Ta", "2g", 0, 0, 0.0998], ["Ta", "2g", 0, 0, 0.3026], ["Nb", "1c", 0.5, 0.5, 0], ["Nb", "2h", 0.5, 0.5, 0.204], ["Nb", "2h", 0.5, 0.5, 0.3981], ["Au", "1b", 0, 0, 0.5]], "relaxed_in": "r²SCAN", "starting_structure": "a calculated one from the Alexandria database"}, "values": {"sites": {"Ta1": {"Vzz_1e21_V_per_m2": -2.41, "asymmetry": 0.0, "isotope": "181Ta", "quadrupole_coupling_size_MHz": 185, "highest_NQR_line_MHz": 39.6}, "Ta2": {"Vzz_1e21_V_per_m2": 11.6, "asymmetry": 0.0, "isotope": "181Ta", "quadrupole_coupling_size_MHz": 892, "highest_NQR_line_MHz": 191}, "Nb1": {"Vzz_1e21_V_per_m2": 1.04, "asymmetry": 0.0, "isotope": "93Nb", "quadrupole_coupling_size_MHz": 8.01, "highest_NQR_line_MHz": 1.33}, "Nb2": {"Vzz_1e21_V_per_m2": -1.8, "asymmetry": 0.0, "isotope": "93Nb", "quadrupole_coupling_size_MHz": 14.0, "highest_NQR_line_MHz": 2.33}, "Nb3": {"Vzz_1e21_V_per_m2": 3.81, "asymmetry": 0.0, "isotope": "93Nb", "quadrupole_coupling_size_MHz": 29.4, "highest_NQR_line_MHz": 4.91}, "Au": {"Vzz_1e21_V_per_m2": -14.9, "asymmetry": 0.0, "Vzz_axis": "along c (towards a neighbouring Ta)", "isotope": "197Au", "quadrupole_coupling_size_MHz": 197, "highest_NQR_line_MHz": 98.6}}}, "ground_state": {"method": "r²SCAN", "program": "dft", "energy_above_hull_meV_per_atom": 47, "magnetic_order": "none"}, "notes_on_the_results": {"notes": ["By Löwdin's projections in the DFT code, Au's d orbitals hold 9.49 electrons, and dxy + dx²−y² − (dxz + dyz)/2 − dz² is +0.05, with z along the axis of Vzz. These counts move charge from anions to cations, so they compare only between sites with like neighbours, and to about 0.03 electron. A positive imbalance makes Vzz more positive, but uneven p orbitals, which aren't counted, often outweigh it.", "The gradient at Au is less sure than the known error says. Those of linear gold(I) were 11 to 38% too small, and those of square-planar gold(III) up to 1.9 mm/s off, most of all where the measured one is near zero.", "At Ta1, Ta2, Nb1, Nb2 and Nb3, a coarser mesh of k-points may change the gradient by up to a quarter, or by 0.04 × 10²¹ V/m² where it is small."]}, "run_times": {"this_property": ["r²SCAN single point with electric field gradients (10 atoms, 2,352 k-points): 4.6 min on 4 vCPUs (Intel Xeon).", "r²SCAN single point with electric field gradients on a coarser k-mesh as a check (10 atoms, 1,024 k-points): 47 s on 4 vCPUs (Intel Xeon).", "r²SCAN single point (10 atoms, 484 k-points): 21 s on 4 vCPUs (AMD EPYC).", "Together these used 23 vCPU-minutes."]}}